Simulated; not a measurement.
{"formula": "CaIn2Bi3", "space_group": "C2/c", "property": "Bader charges", "method": {"name": "r²SCAN+rVV10, with Bader's analysis of the density", "program": "our DFT code", "known_error": "In our tests on over 100 crystals, our DFT code's and VASP's mean charges of an element differed by 0.01 e in the median, and by about 0.3 e at most, in perchlorates, where our DFT code's match a calculation with all the electrons."}, "notes": ["Sites are numbered by element in the order of the structure's list, and are given only where an element's atoms differ by 0.05 e or more.", "A Bader charge is not an oxidation state: in a salt it's usually smaller, and in an alloy it also counts how the atoms share the space.", "Our own script averages the atoms' charges, and gives any maximum of the density on a bond between two like atoms of a non-metal or metalloid to those atoms.", "Electrons between the atoms, as in an electride, count as an atom's unless the density has a maximum there.", "The values leave out spin–orbit coupling."], "values": {"mean_charges_e": {"Ca": 1.34, "In": 0.11, "Bi": -0.52}, "charges_of_unlike_sites_e": {"Bi1": -0.77, "Bi2": -0.39}, "mean_basin_volumes_Å3": {"Ca": 15.0, "In": 26.9, "Bi": 35.2}}, "structure": {"cell": {"a": 16.62, "b": 6.413, "c": 6.681, "beta": 101.37}, "sites": [["Ca", "4e", 0, 0.2085, 0.25], ["In", "8f", 0.1611, 0.4948, 0.0789], ["Bi", "4e", 0, 0.707, 0.25], ["Bi", "8f", 0.1659, 0.0056, 0.5839]], "relaxed_in": "r²SCAN+rVV10", "starting_structure": "a calculated one from the Alexandria database"}, "ground_state": {"method": "r²SCAN+rVV10", "program": "our DFT code", "energy_above_hull_meV_per_atom": 88, "magnetic_order": "none"}, "run_times": {"this_property": ["Our DFT code, r²SCAN+rVV10 single point with Bader charges (12 atoms, 288 k-points): 25 s on 16 vCPUs (Intel Xeon)."]}}